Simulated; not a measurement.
{"formula": "Ge12Si17P3", "space_group": "P1", "property": "Bader charges", "method": {"name": "r²SCAN, with Bader's analysis of the density", "program": "our DFT code", "known_error": "In our tests on over 100 crystals, our DFT code's and VASP's mean charges of an element differed by 0.01 e in the median, and by about 0.3 e at most, in perchlorates, where our DFT code's match a calculation with all the electrons."}, "notes": ["Sites are numbered by element in the order of the structure's list, and are given only where an element's atoms differ by 0.05 e or more.", "A Bader charge is not an oxidation state: in a salt it's usually smaller, and in an alloy it also counts how the atoms share the space.", "Our own script averages the atoms' charges, and gives any maximum of the density on a bond between two like atoms of a non-metal or metalloid to those atoms.", "Electrons between the atoms, as in an electride, count as an atom's unless the density has a maximum there."], "values": {"mean_charges_e": {"Ge": -0.14, "Si": 0.31, "P": -1.21}, "charges_of_unlike_sites_e": {"Ge1": 0.1, "Ge2": -0.37, "Ge3": -0.19, "Ge4": -0.1, "Ge5": -0.26, "Ge6": 0.16, "Ge7": -0.26, "Ge8": -0.19, "Ge9": -0.15, "Ge10": -0.11, "Ge11": -0.01, "Ge12": -0.26, "Si1": 0.65, "Si2": 0.27, "Si3": 0.29, "Si4": 0.17, "Si5": 0.11, "Si6": 0.33, "Si7": 0.25, "Si8": 0.99, "Si9": 0.11, "Si10": 0.19, "Si11": 0.11, "Si12": 0.2, "Si13": 0.06, "Si14": 0.17, "Si15": 0.45, "Si16": 0.31, "Si17": 0.6, "P1": -1.32, "P2": -1.37, "P3": -0.93}, "mean_basin_volumes_Å3": {"Ge": 22.3, "Si": 19.0, "P": 26.2}}, "structure": {"cell": {"a": 6.677, "b": 10.267, "c": 10.461, "alpha": 80.37, "beta": 71.54, "gamma": 83.87}, "sites": [["Ge", "1a", 0, 0, 0], ["Ge", "1a", 0.0014, 0.3789, 0.87], ["Ge", "1a", 0.1074, 0.9594, 0.7661], ["Ge", "1a", 0.1162, 0.0885, 0.3986], ["Ge", "1a", 0.125, 0.4622, 0.2582], ["Ge", "1a", 0.492, 0.9418, 0.6915], ["Ge", "1a", 0.4948, 0.3236, 0.5537], ["Ge", "1a", 0.4957, 0.1992, 0.9398], ["Ge", "1a", 0.6121, 0.0132, 0.0845], ["Ge", "1a", 0.6225, 0.1507, 0.7051], ["Ge", "1a", 0.6245, 0.8972, 0.458], ["Ge", "1a", 0.9932, 0.5173, 0.4938], ["Si", "1a", 0.1183, 0.7228, 0.5127], ["Si", "1a", 0.1187, 0.2065, 0.0207], ["Si", "1a", 0.1183, 0.3408, 0.637], ["Si", "1a", 0.1242, 0.5844, 0.8852], ["Si", "1a", 0.4947, 0.6991, 0.4272], ["Si", "1a", 0.4989, 0.5706, 0.804], ["Si", "1a", 0.4964, 0.0693, 0.3141], ["Si", "1a", 0.4992, 0.8097, 0.0472], ["Si", "1a", 0.5058, 0.4466, 0.1801], ["Si", "1a", 0.6143, 0.5303, 0.573], ["Si", "1a", 0.6217, 0.273, 0.3213], ["Si", "1a", 0.6231, 0.405, 0.9513], ["Si", "1a", 0.6265, 0.6491, 0.1967], ["Si", "1a", 0.9934, 0.2558, 0.2458], ["Si", "1a", 0.9991, 0.7521, 0.7432], ["Si", "1a", 0.9981, 0.1404, 0.6242], ["Si", "1a", 1.003, 0.6322, 0.1079], ["P", "1a", 0.1505, 0.8176, 0.1094], ["P", "1a", 0.6333, 0.7643, 0.8237], ["P", "1a", 0.9909, 0.8894, 0.3863]], "relaxed_in": "r²SCAN", "starting_structure": "a calculated one from the Open Quantum Materials Database"}, "ground_state": {"method": "r²SCAN", "program": "our DFT code", "energy_above_hull_meV_per_atom": 81, "magnetic_order": "none"}, "run_times": {"this_property": ["Our DFT code, r²SCAN single point with Bader charges (32 atoms, 168 k-points): 2.2 min on 16 vCPUs (AMD EPYC)."]}}